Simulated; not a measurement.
{"formula": "YScO3", "space_group": "Ibca", "property": "orbital make-up of the electronic states", "method": {"name": "r²SCAN, with Löwdin's projections of the states", "program": "our DFT code", "known_error": "In our tests on 61 crystals, our DFT code and VASP agreed within 0.05 eV on a centre and 1 point on a share nine times in ten, but another choice of orbitals often changes a share by 10 to 60% of itself, and typically moves a centre by 0.1 eV, or by 0.3 for an early metal's d and 0.7 for a metal's p."}, "notes": ["Our DFT code projects the states on free atoms' orbitals, made orthogonal by Löwdin's method, and our own script averages over energy, so counts and shares are approximate.", "A shell's centre is the mean energy of the middle 80% of its filled states, over all its element's atoms, and its marks are the means around their 10% and 90% points. Its count includes its share of the bonds, so a formally empty shell has one too.", "What a shell has below the lowest energy that is counted, as in the 2s bands of N, O and F, is left out, so its count can be short.", "Energies are from the valence-band top, and states are counted down to −12 eV. A shell may have gaps between its marks, so its centre is a mean and needn't be a level. Weight in a distant band can pull a mark far out, and the centre too.", "The shares of the highest filled and the lowest empty state are means over any states that are degenerate with them. Those within 0.3 eV can differ, since a flatter band nearby can outweigh that state.", "The rest of the states lies in shells that aren't named, such as most elements' outer s, or in no orbital, as between the atoms. At the lowest empty state it is so large that the named shells are a poor description. Most metals' empty p shells aren't projected on, so their neighbours' counts and shares take in part of that weight.", "The d shells of Y and Sc are wide enough to take in part of the neighbours' states, so their weight in the filled states can be too high.", "The remaining notes are on the crystal's structure and ground state.", "The gap in r²SCAN is typically 20 to 30% too narrow, by our tests."], "caution": "The crystal's structure or ground state is in some doubt; see the notes after the results.", "values": {"filled_shells": {"Y 4d": {"electrons_per_atom": 1.2, "centre_eV": -2.2, "lower_mark_eV": -3.2, "upper_mark_eV": -0.9}, "Sc 3d": {"electrons_per_atom": 1.2, "centre_eV": -2.11, "lower_mark_eV": -3.0, "upper_mark_eV": -0.9}, "O 2p": {"electrons_per_atom": 5.0, "centre_eV": -1.62, "lower_mark_eV": -2.9, "upper_mark_eV": -0.4}}, "shares_within_0.3_eV_of_the_valence_band_top_percent": {"O 2p": 94, "Sc 3d": 2, "Y 4d": 1, "the rest": 3}, "shares_within_0.3_eV_of_the_conduction_band_bottom_percent": {"Sc 3d": 49, "Y 4d": 15, "O 2p": 12, "the rest": 24}, "shares_of_the_highest_filled_state_percent": {"O 2p": 96, "Sc 3d": 1, "the rest": 2}, "shares_of_the_lowest_empty_state_percent": {"Sc 3d": 34, "Y 4d": 14, "O 2p": 11, "the rest": 41}}, "structure": {"cell": {"a": 10.187, "b": 10.213, "c": 10.293}, "sites": [["Y", "8d", 0.25, 0.0322, 0], ["Y", "8e", 0, 0.25, 0.0361], ["Sc", "8b", 0.25, 0.25, 0.25], ["Sc", "8c", 0.4626, 0, 0.25], ["O", "16f", 0.1098, 0.1505, 0.8744], ["O", "16f", 0.1163, 0.1082, 0.1616], ["O", "16f", 0.1577, 0.1224, 0.6182]], "relaxed_in": "r²SCAN", "starting_structure": "an ordered model of a disordered alloy, made by putting other elements into a structure from the Materials Project or the Crystallography Open Database and relaxing it with the learned potential PET-OMat"}, "ground_state": {"method": "r²SCAN", "program": "our DFT code", "energy_above_hull_meV_per_atom": 38, "magnetic_order": "none"}, "notes_on_the_results": {"notes": ["The remaining notes are on the crystal's structure and ground state.", "Another structure of this formula, one from the Materials Project in space group Pnma, lies 23 meV per atom below the crystal."]}, "run_times": {"this_property": ["Our DFT code, r²SCAN single point with density of states (40 atoms, 4×4×4 k-mesh, 8×8×8 k-mesh for the density of states): 77 s on 16 vCPUs (AMD EPYC)."]}}